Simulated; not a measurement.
{"formula": "Sr6(BP4O16)(PO4)", "space_group": "I-4c2", "property": "electric field gradients and quadrupole couplings", "method": {"name": "r²SCAN", "program": "dft", "known_error": "In our tests on 74 crystals, 83 quadrupole couplings of various elements lay typically 10% from the measured ones, and within 25% four times in five, though small ones can be far off."}, "notes": ["The gradients are for atoms at rest. Vzz is the tensor's principal value of largest size. A coupling is the size of eQVzz/h, for the isotope's tabulated quadrupole moment Q (Stone, IAEA, INDC(NDS)-0833, 2021). A site's number counts its element's sites in the structure's order.", "The remaining notes are on the crystal's structure and ground state.", "The gap in r²SCAN is typically 20 to 30% too narrow, by our tests."], "values": {"sites": {"Sr1": {"Vzz_1e21_V_per_m2": -10.1, "asymmetry": 0.11, "isotope": "87Sr", "quadrupole_coupling_size_MHz": 74.7, "highest_NQR_line_MHz": 12.4}, "Sr2": {"Vzz_1e21_V_per_m2": 6.07, "asymmetry": 0.18, "isotope": "87Sr", "quadrupole_coupling_size_MHz": 44.8, "highest_NQR_line_MHz": 7.44}, "B": {"Vzz_1e21_V_per_m2": -0.017, "asymmetry": 0.0, "Vzz_axis": "along c", "isotope": "11B", "quadrupole_coupling_size_MHz": 0.017, "highest_NQR_line_MHz": 0.008}, "P1": {"Vzz_1e21_V_per_m2": 0.91, "asymmetry": 0.0}, "P2": {"Vzz_1e21_V_per_m2": 5.29, "asymmetry": 0.37}, "O1": {"Vzz_1e21_V_per_m2": 7.86, "asymmetry": 0.08, "isotope": "17O", "quadrupole_coupling_size_MHz": 4.87, "highest_NQR_line_MHz": 1.46}, "O2": {"Vzz_1e21_V_per_m2": 8.02, "asymmetry": 0.07, "isotope": "17O", "quadrupole_coupling_size_MHz": 4.96, "highest_NQR_line_MHz": 1.49}, "O3": {"Vzz_1e21_V_per_m2": 10.5, "asymmetry": 0.54, "isotope": "17O", "quadrupole_coupling_size_MHz": 6.52, "highest_NQR_line_MHz": 1.86}, "O4": {"Vzz_1e21_V_per_m2": 8.28, "asymmetry": 0.33, "isotope": "17O", "quadrupole_coupling_size_MHz": 5.13, "highest_NQR_line_MHz": 1.51}, "O5": {"Vzz_1e21_V_per_m2": 7.4, "asymmetry": 0.13, "isotope": "17O", "quadrupole_coupling_size_MHz": 4.58, "highest_NQR_line_MHz": 1.37}}}, "structure": {"cell": {"a": 9.775, "c": 19.066}, "sites": [["Sr", "8e", 0.2209, 0.2209, 0.25], ["Sr", "16i", 0.0067, 0.3002, 0.0852], ["B", "4b", 0, 0, 0], ["P", "4c", 0, 0.5, 0.25], ["P", "16i", 0.0231, 0.2051, 0.9014], ["O", "16i", 0.0113, 0.3352, 0.4436], ["O", "16i", 0.0295, 0.3705, 0.7059], ["O", "16i", 0.0783, 0.0987, 0.9594], ["O", "16i", 0.0975, 0.1427, 0.3637], ["O", "16i", 0.1495, 0.2285, 0.8571]], "relaxed_in": "r²SCAN", "starting_structure": "a measured one from the Crystallography Open Database"}, "ground_state": {"method": "r²SCAN", "program": "dft", "energy_above_hull_meV_per_atom": 7, "magnetic_order": "none"}, "notes_on_the_results": {"notes": ["By Löwdin's projections, B's p orbital along the axis of Vzz holds 0.59 electrons, and the two across it 0.59 each on average. These counts move charge from anions to cations, so they compare only between sites with like neighbours, and to about 0.03 electron. In our tests an imbalance of under 0.2 electron followed the gradient poorly."]}, "run_times": {"this_property": ["r²SCAN single point with electric field gradients (64 atoms, 75 k-points): 30 s on 16 vCPUs (AMD EPYC).", "r²SCAN single point (64 atoms, 75 k-points): 59 s on 16 vCPUs (AMD EPYC).", "Together these used 24 vCPU-minutes."]}}